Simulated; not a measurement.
{"formula": "Co2Pt3", "space_group": "I4/mmm", "property": "optical response and colour of a metal", "method": {"name": "r²SCAN", "program": "dft", "known_error": "In our tests on 21 metals, its reflectance near 633 nm missed the measured one by 4 percentage points in the median, but by 19 to 28 in copper, TiN and AuAl₂, and in an earlier test by 38 in VN."}, "notes": ["The spectrum is that of independent particles, without local fields or spin–orbit coupling. The free electrons' damping isn't calculated, but taken as 0.1 eV. The transitions between bands are smeared by 0.1 eV, and their lifetimes, which would smooth peaks and dips, are left out.", "A reflectance is a flat surface's at normal incidence, and the colour is that of its mirror reflection in daylight. They and ε are means over polarisations. The film is free-standing and has that mean ε, and the sunlight is AM1.5G. The sphere is far smaller than the wavelength, and a value for a range is a mean over photon energy.", "These are the figures of the magnetic order that is given, and can change much with that order. The plasma energy and colour can be far off if the moments are false.", "The lowest plasmon is taken as the first energy at which ε₁ rises through zero with an ε₂ under 2, or under 5 if that zero is sharp.", "The remaining notes are on the crystal's structure and ground state.", "r²SCAN puts the magnetic metals Cr, Fe and Co too low in energy beside many of their compounds, so one that has been made can seem unstable, most of all where that element is among its competing phases.", "r²SCAN can give a metal moments that are too large, or that the real one lacks, and can choose the wrong order."], "structure": {"cell": {"a": 2.699, "c": 18.881}, "sites": [["Co", "4e", 0, 0, 0.4016], ["Pt", "2a", 0, 0, 0], ["Pt", "4e", 0, 0, 0.1936]], "relaxed_in": "r²SCAN", "starting_structure": "a calculated one from the Alexandria database"}, "values": {"unscreened_plasma_energy_of_free_electrons_eV": 6.69, "least_unscreened_plasma_energy_over_polarisations_eV": 5.22, "polarisation_of_plasmon_and_onset": "across c", "lowest_plasmon_eV": null, "interband_onset_eV": null, "reflectance_percent": {"450 nm": 65, "550 nm": 67, "633 nm": 69, "650 nm": 69}, "permittivity_at_633_nm": {"ε1": -14, "ε2": 27}, "interband_ε2": {"0.5 eV": 72, "0.75 eV": 53, "1 eV": 46, "1.25 eV": 38, "1.5 eV": 36, "2 eV": 25, "3 eV": 13, "5 eV": 6.3}, "plasmonic_quality_−ε1/ε2_at_633_nm": 0.51, "colour_CIELAB": {"L*": 86, "a*": -1, "b*": 2, "C*": 2}, "sunlight_absorbed_by_an_opaque_piece_percent": 29, "daylight_through_a_10_nm_film_percent": 16, "width_of_hyperbolic_range_eV": 0.0, "absorption_of_a_small_sphere_in_water_um2_per_um3": {"400 to 700 nm": 12, "700 to 1350 nm": 3.2}, "mean_interband_ε2_from_800_to_2500_nm": 47}, "ground_state": {"method": "r²SCAN", "program": "dft", "energy_above_hull_meV_per_atom": 1, "magnetic_order": "ferromagnetic"}, "notes_on_the_results": {"notes": ["The free electrons' plasma energy is 6.69 eV (7.3 across c and 5.2 along c). The plasmon is given for light polarised across c, where the crystal conducts best. That polarisation's ε₁ first rises through zero at 6.66 eV, but with an ε₂ of 4.2 that is too damped to count as a plasmon. With such a loss a zero counts only if its width is under a fifth of its energy, and this one's width is 5.10 eV. That polarisation has no plasmon up to 24 eV.", "For light polarised across c, the ε₂ of the transitions between bands is already over 1 at 0.3 eV, the lowest energy that is looked at, so no onset is given.", "At 633 nm, depending on the polarisation, it reflects 70% across c and 67% along c, a contrast of 3 points.", "The absorption of a small sphere of it in water has no strong, clear peak between 0.5 and 5 eV, but rises to 85 μm² per μm³ by 5 eV. The sphere's plasmon needs ε₁ near −3.5 and a small ε₂.", "From 6.81 eV to 7.48 eV, ε₁ is negative for one polarisation and positive for another, and that is the widest of several such stretches. But to count as hyperbolic it has to be larger in size than ε₂ in both, and no such range is 0.05 eV wide. Within that stretch it comes nearest at 6.97 eV, where ε is −0.46 + 4.4i across c and 0.41 + 3.7i along c."]}, "run_times": {"this_property": ["r²SCAN single point with independent-particle optics (5 atoms, 1,600 k-points, 48 empty bands, spin-polarised): 16 min on 4 vCPUs (AMD EPYC)."]}}